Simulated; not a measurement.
{"formula": "CoPt2Cu", "space_group": "Pmmm", "property": "relaxed structure and formation energy", "method": {"name": "r²SCAN", "program": "our DFT code", "known_error": "On magnetic metals in our tests, it missed measured formation enthalpies by 0.08 eV per atom and volumes by 2% on average. Its competing phases and elements may have used any of our builds. Put on one zero, their energies agreed within 0.13 meV per atom in nine of ten, but about one magnetic run in fifty ended in another state."}, "notes": ["A learned potential took the relaxation's first steps, and DFT finished it. No distortion of lower symmetry was looked for, except any that an order of spins or orbitals brings, so the crystal may be unstable against one.", "The values with spin–orbit coupling rest on a further run, with no atom moved and the spins started along c. All the others leave it out. In our tests on six compounds, our DFT code and VASP differed by 0.01 eV per atom on average in the coupling's effect on the formation energy.", "The hull is built from a list of measured and predicted phases of these elements, in the same method. Most of those were relaxed by a learned potential and then loosely by DFT, which in a few left the potential's cell as it was.", "In our tests the cohesive energies of 22 transition metals missed by 0.4 eV per atom on average, and a compound carries its elements' errors in proportion.", "The states at the Fermi level are averaged over about 0.1 eV.", "The formation energy is relative to ferromagnetic fcc Co (lower in r²SCAN than its usual form), fcc Pt and fcc Cu.", "r²SCAN puts the magnetic metals Cr, Fe and Co too low in energy beside many of their compounds, so one that has been made can seem unstable, most of all where that element is among its competing phases. In our tests, the formation energies of CoSb, Co₂P, Zr₂Co, HfCo₂, FeGe, FeSi and Cr₃Si lay about 0.1 to 0.2 eV per atom above measured ones, but those of Pt's alloys with Cr or Fe (CrPt₃, FePt, FePt₃ and Fe₃Pt) lay about as far below.", "r²SCAN can give a metal moments that are too large, or that the real one lacks, and can choose the wrong order."], "caution": "Some of these results are doubtful; see the notes after them.", "structure": {"cell": {"a": 2.719, "b": 3.617, "c": 5.472}, "sites": [["Co", "1a", 0, 0, 0], ["Pt", "2t", 0.5, 0.5, 0.2492], ["Cu", "1c", 0, 0, 0.5]], "relaxed_in": "r²SCAN", "before_relaxation": {"source": "a calculated one from the Alexandria database", "space_group": "Pmmm", "cell": {"a": 2.742, "b": 3.644, "c": 5.509}, "sites": [["Co", "1a", 0, 0, 0], ["Pt", "2t", 0.5, 0.5, 0.2475], ["Cu", "1c", 0, 0, 0.5]]}}, "values": {"formation_energy_eV_per_atom": -0.167, "energy_above_hull_meV_per_atom": 0, "cohesive_energy_eV_per_atom": 5.16, "band_gap_eV": 0.0, "states_at_fermi_level_per_eV_per_atom": 0.56, "unenhanced_sommerfeld_coefficient_mJ_per_K2_per_mol_of_atoms": 1.33, "density_g_per_cm3": 15.81, "volume_Å3_per_atom": 13.46, "magnetic_order": "ferromagnetic", "kind_of_order_is_decided_in_this_method": true, "net_moment_μB_per_formula_unit": 2.71, "formation_energy_with_spin_orbit_eV_per_atom": -0.151, "band_gap_with_spin_orbit_eV": 0.0, "states_at_fermi_level_with_spin_orbit_per_eV_per_atom": 0.58, "dimensions_of_bonding": 3, "is_polar": false, "nearest_neighbours_Å": {"Co–Pt": 2.64, "Pt–Cu": 2.65}, "neighbours": {"Co": "8 Pt at 2.64 Å, 2 Co at 2.72 Å and 2 Cu at 2.74 Å [cuboctahedron]", "Pt": "4 Co at 2.64 Å, 4 Cu at 2.65 Å and 4 Pt (2 at 2.72, 1 at 2.73 and 1 at 2.75 Å) [cuboctahedron]", "Cu": "8 Pt at 2.65 Å, 2 Cu at 2.72 Å and 2 Co at 2.74 Å [cuboctahedron]"}, "lowest_mixture_of_other_formulas": [{"formula": "PtCu", "space_group": "R-3m", "share_of_atoms": 0.5, "formation_energy_eV_per_atom": -0.184, "structure_is_from": "the Materials Project"}, {"formula": "CoPt2", "space_group": "I4/mmm", "share_of_atoms": 0.3, "formation_energy_eV_per_atom": -0.152, "structure_is_from": "Alexandria"}, {"formula": "Co3Pt", "space_group": "P6_3/mmc", "share_of_atoms": 0.2, "formation_energy_eV_per_atom": -0.117, "structure_is_from": "the Materials Project"}], "energy_above_that_mixture_meV_per_atom": -6}, "notes_on_the_results": {"notes": ["Another structure of this formula, one from Alexandria in space group P4/mmm, lies 3 meV per atom below the crystal, which counts as a tie, and has nearly the same volume."]}, "run_times": {"relaxation_and_ground_state": ["The learned potential PET-OMat, first guess at the structure, which DFT may not use (4 atoms): 12 s on 4 vCPUs (AMD EPYC).", "Our DFT code, r²SCAN single point, 14 runs: from 8 s (4 atoms, 800 k-points, light settings) to 33 s (8 atoms, 392 k-points, spin-polarised, light settings) on 4 vCPUs (AMD EPYC), summing to 4.7 min.", "Our DFT code, r²SCAN single point, 4 runs (spin-polarised): from 17 s (8 atoms, 780 k-points) to 91 s (16 atoms, 936 k-points) on 16 vCPUs (AMD EPYC), summing to 2.6 min.", "Our DFT code, r²SCAN relaxation, 7 runs (spin-polarised): from 9 s (4 atoms, 700 k-points, 5 steps) to 2.8 min (16 atoms, 936 k-points, 4 steps) on 16 vCPUs, summing to 5.7 min.", "Our DFT code, r²SCAN single point with band energies (4 atoms, 3,744 k-points, bands at 625 k-points, spin-polarised): 21 s on 16 vCPUs (AMD EPYC).", "Our DFT code, r²SCAN single point with density of states (4 atoms, 2,592 k-points, spin-polarised): 19 s on 16 vCPUs (AMD EPYC).", "Our DFT code, r²SCAN+SOC single point with density of states (4 atoms, 2,592 k-points): 60 s on 16 vCPUs (AMD EPYC).", "Together these used 3.0 vCPU-hours."]}}